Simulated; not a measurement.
{"material": "amorphous Sc₀.₇Al₀.₃O₁.₅ on SiGe₃", "family": "amorphous insulators on silicon, germanium and other cubic channels", "design": {"channel": "SiGe3", "host": "Sc", "guest": "Al", "share": 0.3, "nitrogen": 0}, "what": "one cell of amorphous Sc₀.₇Al₀.₃O₁.₅", "formula": "Al13Sc31O66", "method": "Quenched from the melt with the learned potential PET-MAD, which also gave the vibrations, and relaxed with its cell in r²SCAN (our DFT code). The gap with vibrations is from one snapshot, so its difference from the gap at rest is noisy. A gap is at Γ. It passes over one filled level for every 20 anions, and up to as many empty ones that are spread over fewer than ten atoms. Our DFT code is version 0.2.0, and VASP is version 6.6.1, in our patched build r10. PET-MAD gives forces in two ways, as the gradient of its energy and by a quicker direct prediction, which needn't agree with it. This cell was quenched with the gradient, and the glasses in the method's own check against measurements with the direct forces. The optical permittivity is from r²SCAN in VASP.", "check_against_measurements": {"summary": "This method failed its check, against internal photoemission from one group on 12 channels and photoemission from seven groups on silicon. Between channels, a change in the insulator's conduction edge over the channel's valence edge was 0.68 eV off (root mean square), where 0.5 was allowed and predicting no change gives 0.70. A change of insulator was 0.69 eV off for electrons, against 0.64, and 0.87 for holes, against 0.92. Without silica, both were about twice as far off as predicting no change. Against internal photoemission, the conduction edges of insulators other than silica lay 0.5 eV too low on silicon, on average, and 0.5 eV too high on germanium. Barriers for holes were 0.7 eV too high on average, and Al₂O₃'s and HfO₂'s on silicon 0.9 to 2.3 eV too high. Nine of the alloy channels weren't compared, SiGe among them. The channel's gap, which the barrier for electrons subtracts, is unchecked, as are the density, the permittivity and the bonds.", "properties": {}}, "caveats": ["By our own rule, a cell is partly crystallised if its cations' strongest Bragg peak is over half a perfect crystal's. Glassy ones have 0.15 to 0.4 of it, and some lie between.", "The hybrid's gaps of these glasses can miss those of real films by about 2 eV either way. Silica's is 9.9 eV against a measured 8.9 (Afanas'ev and Stesmans, 2000)."], "quench_ps": 14.4, "partly_crystallised": false, "density_g_cm3": 3.564, "optical_permittivity_zz": 3.821, "gap_ev": {"r2scan": 4.579, "hse06": 5.827, "dielectric_dependent_pbe0": 6.694, "dielectric_dependent_pbe0_with_vibrations": 6.407}, "cations": {"Al": {"anions_around": 4.769, "median_bond_angstrom": 1.828}, "Sc": {"anions_around": 6.0, "median_bond_angstrom": 2.117}}, "largest_force_left_ev_angstrom": 0.036, "structure_from_learned_potential": {"lattice_angstrom": [[10.933, 0.0, 0.0], [0.0, 10.933, 0.0], [0.0, 0.0, 10.933]], "sites_fractional": [["Al", 0.6028, 0.0403, 0.4605], ["O", 0.6707, 0.5008, 0.3204], ["O", 0.9483, 0.6587, 0.6827], ["Sc", 0.4363, 0.8401, 0.3305], ["O", 0.8655, 0.7556, 0.9845], ["Sc", 0.0059, 0.018, 0.6114], ["O", 0.6158, 0.4742, 0.7609], ["O", 0.143, 0.0338, 0.4769], ["Sc", 0.6228, 0.0839, 0.1888], ["O", 0.1755, 0.4379, 0.0006], ["O", 0.7396, 0.5962, 0.5366], ["O", 0.0062, 0.843, 0.2369], ["O", 0.4964, 0.42, 0.5697], ["Sc", 0.1152, 0.204, 0.4051], ["O", 0.3853, 0.055, 0.822], ["Sc", 0.9014, 0.253, 0.6976], ["Sc", 0.6856, 0.3774, 0.9061], ["Sc", 0.1916, 0.9742, 0.8605], ["Sc", 0.433, 0.2822, 0.4436], ["O", 0.481, 0.692, 0.6136], ["Sc", 0.5242, 0.5684, 0.4508], ["O", 0.783, 0.2329, 0.8512], ["O", 0.6832, 0.6771, 0.1094], ["Sc", 0.7678, 0.5872, 0.7176], ["O", 0.4346, 0.442, 0.3366], ["Sc", 0.3381, 0.1337, 0.2125], ["O", 0.159, 0.4986, 0.3028], ["Al", 0.6116, 0.3329, 0.649], ["O", 0.3446, 0.6373, 0.424], ["Sc", 0.8738, 0.8555, 0.8182], ["O", 0.4115, 0.6012, 0.8874], ["O", 0.3874, 0.759, 0.1758], ["Sc", 0.1362, 0.2632, 0.054], ["Sc", 0.0199, 0.4648, 0.911], ["Sc", 0.4244, 0.5271, 0.7235], ["O", 0.5127, 0.0711, 0.0338], ["Al", 0.8416, 0.1723, 0.2987], ["Al", 0.847, 0.3378, 0.1391], ["O", 0.3469, 0.8664, 0.9666], ["O", 0.691, 0.9028, 0.4943], ["O", 0.4849, 0.9816, 0.5793], ["O", 0.3243, 0.2535, 0.0608], ["Al", 0.3236, 0.7322, 0.5651], ["O", 0.0819, 0.6442, 0.8965], ["O", 0.5139, 0.2326, 0.2532], ["Sc", 0.0658, 0.0085, 0.1418], ["Al", 0.807, 0.594, 0.0346], ["O", 0.5856, 0.1896, 0.5436], ["O", 0.6041, 0.0031, 0.7812], ["O", 0.4366, 0.5334, 0.1188], ["Al", 0.4834, 0.9546, 0.9192], ["Al", 0.4969, 0.1106, 0.688], ["O", 0.5708, 0.7197, 0.3488], ["Sc", 0.1192, 0.7121, 0.7358], ["O", 0.0431, 0.3483, 0.7672], ["O", 0.9525, 0.5873, 0.1072], ["Al", 0.7327, 0.8484, 0.0401], ["O", 0.1229, 0.0965, 0.9789], ["O", 0.1841, 0.3429, 0.5256], ["O", 0.7375, 0.4434, 0.0881], ["O", 0.5868, 0.8352, 0.9646], ["Sc", 0.482, 0.6985, 0.0254], ["Sc", 0.2145, 0.2736, 0.6934], ["O", 0.8374, 0.7095, 0.3272], ["O", 0.9721, 0.1901, 0.5408], ["O", 0.9544, 0.0625, 0.2917], ["Sc", 0.554, 0.4018, 0.1908], ["O", 0.7936, 0.9707, 0.9431], ["Sc", 0.3122, 0.5786, 0.2511], ["Al", 0.0374, 0.7189, 0.0341], ["O", 0.2388, 0.9536, 0.2102], ["O", 0.7691, 0.1956, 0.1509], ["O", 0.7315, 0.7636, 0.7441], ["O", 0.8574, 0.0467, 0.7206], ["O", 0.8805, 0.3287, 0.3031], ["Sc", 0.9087, 0.6986, 0.5081], ["O", 0.9648, 0.5237, 0.4474], ["Al", 0.7437, 0.0771, 0.8334], ["Al", 0.6962, 0.6583, 0.2735], ["O", 0.5037, 0.0077, 0.3231], ["Sc", 0.8355, 0.9109, 0.3368], ["O", 0.1392, 0.1798, 0.2133], ["Sc", 0.4417, 0.2096, 0.9262], ["O", 0.1696, 0.6883, 0.1471], ["O", 0.2613, 0.8386, 0.6829], ["O", 0.362, 0.1832, 0.6143], ["O", 0.1578, 0.0911, 0.7114], ["Sc", 0.8076, 0.442, 0.4455], ["O", 0.3008, 0.1848, 0.376], ["O", 0.95, 0.8847, 0.4904], ["Sc", 0.1558, 0.5186, 0.4837], ["O", 0.7239, 0.9191, 0.1837], ["O", 0.3395, 0.3683, 0.8044], ["O", 0.5587, 0.2393, 0.7741], ["O", 0.7253, 0.0908, 0.3635], ["Sc", 0.6046, 0.842, 0.6381], ["O", 0.2472, 0.5982, 0.642], ["O", 0.3043, 0.8605, 0.4556], ["Al", 0.2542, 0.8283, 0.1002], ["O", 0.533, 0.3515, 0.0003], ["O", 0.7716, 0.3578, 0.6114], ["Sc", 0.1207, 0.8775, 0.3815], ["O", 0.0968, 0.7053, 0.4416], ["O", 0.0435, 0.8834, 0.7655], ["O", 0.1109, 0.866, 0.013], ["Sc", 0.0262, 0.6311, 0.273], ["O", 0.8254, 0.5195, 0.8877], ["Sc", 0.3495, 0.4468, 0.9773], ["Sc", 0.291, 0.0057, 0.5862], ["O", 0.9646, 0.3332, 0.0362]]}, "structure_after_r2scan": {"lattice_angstrom": [[10.83, -0.116, -0.075], [-0.116, 10.965, 0.085], [-0.075, 0.085, 10.989]], "sites_fractional": [["Al", 0.5976, 0.049, 0.4576], ["O", 0.67, 0.5006, 0.3201], ["O", 0.9538, 0.6432, 0.6801], ["Sc", 0.4404, 0.8413, 0.3308], ["O", 0.8636, 0.7564, 0.9856], ["Sc", 0.006, 0.0162, 0.6136], ["O", 0.6193, 0.473, 0.7594], ["O", 0.1434, 0.0301, 0.4819], ["Sc", 0.6252, 0.0851, 0.1843], ["O", 0.1761, 0.4388, 0.9994], ["O", 0.7388, 0.5916, 0.536], ["O", 0.0054, 0.8486, 0.241], ["O", 0.4942, 0.4247, 0.5739], ["Sc", 0.1186, 0.196, 0.4011], ["O", 0.3848, 0.0509, 0.8198], ["Sc", 0.9019, 0.251, 0.6973], ["Sc", 0.6874, 0.3762, 0.9052], ["Sc", 0.1886, 0.9757, 0.8654], ["Sc", 0.4021, 0.2932, 0.4653], ["O", 0.4833, 0.6954, 0.6114], ["Sc", 0.5255, 0.5674, 0.4504], ["O", 0.7859, 0.2335, 0.8507], ["O", 0.6813, 0.6764, 0.1092], ["Sc", 0.7694, 0.5892, 0.7173], ["O", 0.4319, 0.439, 0.337], ["Sc", 0.3438, 0.1343, 0.2113], ["O", 0.1555, 0.5002, 0.3036], ["Al", 0.6114, 0.3352, 0.6485], ["O", 0.3412, 0.6316, 0.4271], ["Sc", 0.874, 0.8616, 0.8239], ["O", 0.4157, 0.6008, 0.8854], ["O", 0.3873, 0.7595, 0.1777], ["Sc", 0.1336, 0.2629, 0.0509], ["Sc", 0.0196, 0.4662, 0.9079], ["Sc", 0.4243, 0.5284, 0.723], ["O", 0.5159, 0.0689, 0.0282], ["Al", 0.8449, 0.1737, 0.2981], ["Al", 0.8485, 0.3402, 0.1393], ["O", 0.345, 0.8642, 0.9677], ["O", 0.6837, 0.908, 0.4893], ["O", 0.4845, 0.9859, 0.5787], ["O", 0.3221, 0.2496, 0.052], ["Al", 0.3239, 0.7301, 0.5637], ["O", 0.0818, 0.6464, 0.8995], ["O", 0.5153, 0.2302, 0.2296], ["Sc", 0.0644, 0.0088, 0.144], ["Al", 0.804, 0.594, 0.0352], ["O", 0.579, 0.1952, 0.5431], ["O", 0.6058, 0.0043, 0.7801], ["O", 0.4331, 0.5333, 0.1178], ["Al", 0.4835, 0.9528, 0.9171], ["Al", 0.4992, 0.1122, 0.6875], ["O", 0.5704, 0.7169, 0.3457], ["Sc", 0.1202, 0.7099, 0.7367], ["O", 0.0453, 0.3482, 0.7665], ["O", 0.9491, 0.5891, 0.1107], ["Al", 0.7324, 0.8478, 0.0429], ["O", 0.1159, 0.096, 0.9792], ["O", 0.2093, 0.3427, 0.518], ["O", 0.7358, 0.4426, 0.0894], ["O", 0.5868, 0.8344, 0.9624], ["Sc", 0.4776, 0.6991, 0.026], ["Sc", 0.21, 0.2717, 0.6938], ["O", 0.8369, 0.7105, 0.3297], ["O", 0.9839, 0.1932, 0.546], ["O", 0.9587, 0.0658, 0.3019], ["Sc", 0.5522, 0.4023, 0.1895], ["O", 0.7947, 0.9731, 0.9479], ["Sc", 0.3121, 0.5771, 0.2511], ["Al", 0.0364, 0.7182, 0.0347], ["O", 0.2408, 0.9561, 0.2083], ["O", 0.7776, 0.1928, 0.1482], ["O", 0.7403, 0.7678, 0.7358], ["O", 0.8586, 0.0475, 0.7239], ["O", 0.881, 0.3305, 0.3027], ["Sc", 0.9095, 0.6945, 0.509], ["O", 0.9655, 0.5214, 0.448], ["Al", 0.746, 0.0783, 0.8366], ["Al", 0.6955, 0.6574, 0.2722], ["O", 0.5022, 0.0112, 0.3183], ["Sc", 0.832, 0.912, 0.3421], ["O", 0.1401, 0.1816, 0.2115], ["Sc", 0.4421, 0.2076, 0.9239], ["O", 0.1666, 0.6917, 0.1505], ["O", 0.262, 0.8344, 0.6789], ["O", 0.3582, 0.1818, 0.6213], ["O", 0.1564, 0.088, 0.7157], ["Sc", 0.8063, 0.4387, 0.4446], ["O", 0.3042, 0.173, 0.3764], ["O", 0.9481, 0.8806, 0.4943], ["Sc", 0.1582, 0.5198, 0.4834], ["O", 0.7233, 0.9173, 0.1855], ["O", 0.3373, 0.3685, 0.8006], ["O", 0.5594, 0.2403, 0.7735], ["O", 0.7242, 0.0968, 0.3633], ["Sc", 0.6052, 0.8472, 0.6376], ["O", 0.2473, 0.5972, 0.6435], ["O", 0.3079, 0.8588, 0.4544], ["Al", 0.2536, 0.8305, 0.1031], ["O", 0.5312, 0.3543, 0.9951], ["O", 0.7723, 0.354, 0.6101], ["Sc", 0.121, 0.877, 0.3843], ["O", 0.0978, 0.705, 0.4426], ["O", 0.0437, 0.8799, 0.7648], ["O", 0.1076, 0.8676, 0.0158], ["Sc", 0.0245, 0.6319, 0.2746], ["O", 0.8248, 0.5225, 0.8898], ["Sc", 0.3515, 0.4437, 0.9738], ["Sc", 0.2925, 0.001, 0.5901], ["O", 0.9628, 0.3375, 0.0341]]}, "run_times": ["r²SCAN and HSE06 on the channel's crystal in our DFT code (8 atoms): 227 s on 16 vCPUs (AMD EPYC).", "melt and quench of the insulator on the channel with PET-MAD, 10 runs (239 atoms): 476 to 1,317 s each on 16 vCPUs (AMD EPYC, Intel Xeon).", "r²SCAN relaxation of the stack in our DFT code, 10 runs (239 atoms): 188 to 323 s each on 16 vCPUs (AMD EPYC, Intel Xeon).", "melt, quench and vibrations of the glass with PET-MAD, on its energy's gradient, 6 runs (110 atoms): 1,768 to 1,846 s each on 4 vCPUs (Intel Xeon).", "r²SCAN relaxation of the glass in our DFT code, 6 runs (110 atoms): 106 to 324 s each on 16 vCPUs (AMD EPYC, Intel Xeon).", "levels of the glass in our DFT code, once with HSE06 and twice with dielectric-dependent PBE0, 6 runs (110 atoms): 231 to 377 s each on 16 vCPUs (AMD EPYC, Intel Xeon)."]}